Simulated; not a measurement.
{"formula": "CaNb2O6", "space_group": "Pbcn", "property": "the gap and the moments in a hybrid functional", "method": {"name": "a hybrid functional, starting from the crystal as relaxed in r²SCAN", "program": "dft", "settings": {"hybrid": "PBE0"}, "run_in": "PBE0", "as_run": ["The DFT code calculated the crystal as relaxed in r²SCAN, with no atom moved, in PBE0, which has 25% exact exchange at every range, with the rest of exchange and correlation from PBE."], "in_general": "Bands and any moments are made self-consistent in the hybrid from the ground state's magnetic order, with atoms held and without spin–orbit coupling. The less a crystal screens, the more exact exchange it needs. In our tests against 125 nonmagnetic solids' measured gaps, HSE06 was mostly nearer where PBE0 gave under 5 eV, which averaged 0.5 too wide. PBE0 was nearer above. Beyond 6.5 eV both fell short. The DFT code gives the levels and the moments, and our own scripts find the band edges among them."}, "notes": ["The DFT code calculated the crystal as relaxed in r²SCAN, with no atom moved, in PBE0, which has 25% exact exchange at every range, with the rest of exchange and correlation from PBE."], "values": {"band_gap_by_PBE0_in_eV": 6.11}, "structure": {"cell": {"a": 15.001, "b": 5.784, "c": 5.218}, "sites": [["Ca", "4c", 0, 0.2221, 0.25], ["Nb", "8d", 0.1651, 0.3138, 0.7009], ["O", "8d", 0.0884, 0.0986, 0.5954], ["O", "8d", 0.0997, 0.4304, 0.9916], ["O", "8d", 0.243, 0.3599, 0.3766]], "relaxed_in": "r²SCAN", "starting_structure": "a measured one from the Crystallography Open Database"}, "notes_on_the_results": {"notes": ["Band gap (PBE0): 6.11 eV, indirect, from a point near k = (0, 0, 0.32) to Γ. The least direct gap is 6.19 eV, at Γ. r²SCAN's own gap is 4.22 eV, and its least direct gap is 4.31 eV. Here k is in the reciprocal axes of the conventional cell."]}, "run_times": {"this_calculation": ["PBE0 single point with band energies (36 atoms, 12 k-points, bands at 7 k-points): 2.2 min on 16 vCPUs (AMD EPYC)."]}}